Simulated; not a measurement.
{"material": "amorphous Si₀.₇Ca₀.₃O₁.₇ on Si", "family": "amorphous insulators on silicon, germanium and other cubic channels", "design": {"channel": "Si", "host": "Si", "guest": "Ca", "share": 0.3, "nitrogen": 0}, "what": "band alignment of amorphous Si₀.₇Ca₀.₃O₁.₇ and Si(001), as the mean of 10 stacks", "method": "A stack is periodic, with two abrupt interfaces on Si(001), and has no native oxide, interlayer, hydrogen or fixed charge. The insulator has just enough extra anions to take the electrons of the faces' cut bonds. The insulator was melted and quenched between the faces by the learned potential PET-MAD, with every mass set to 25 u, under restraints that keep the channel whole, its back bonds free of anions, the anions apart and the film unpolarised. Then r²SCAN relaxed it for up to about eight steps at one k-point, with the channel's inner planes held, and lined up the two sides by the potentials at their atoms. The insulator's edges are medians over 6 cells of the glass alone, which PET-MAD quenched and r²SCAN relaxed. They are from PBE0 with 1/ε∞ of exact exchange, in one snapshot of PET-MAD's zero-point and 300 K vibrations. The channel's edges are HSE06's at r²SCAN's lattice, with the valence edge raised as spin–orbit coupling raises r²SCAN's. The code is our DFT code, but for the channel's lattice and spin–orbit shift and the glass's ε∞, which are VASP's. The optical permittivity is from r²SCAN in VASP.", "check_against_measurements": {"summary": "This method failed its check, against internal photoemission from one group on 12 channels and photoemission from seven groups on silicon. Between channels, a change in the insulator's conduction edge over the channel's valence edge was 0.68 eV off (root mean square), where 0.5 was allowed and predicting no change gives 0.70. A change of insulator was 0.69 eV off for electrons, against 0.64, and 0.87 for holes, against 0.92. Without silica, both were about twice as far off as predicting no change. Against internal photoemission, the conduction edges of insulators other than silica lay 0.5 eV too low on silicon, on average, and 0.5 eV too high on germanium. Barriers for holes were 0.7 eV too high on average, and Al₂O₃'s and HfO₂'s on silicon 0.9 to 2.3 eV too high. Nine of the alloy channels weren't compared, SiGe among them. The channel's gap, which the barrier for electrons subtracts, is unchecked, as are the density, the permittivity and the bonds.", "properties": {}}, "caveats": ["The potential feels no long-range field, and it sets where the ions near the interface end up, and so the interface's dipole. Melting eight pairs again in r²SCAN moved their mean barriers by up to 0.7 eV, and the standard errors leave that out.", "A stack has a gap if r²SCAN gives it over 0.3 eV at its one k-point. The others are averaged in, and the mean is unsound if they are the majority.", "By our own rule, a cell is partly crystallised if its cations' strongest Bragg peak is over half a perfect crystal's. Glassy ones have 0.15 to 0.4 of it, and some lie between.", "The hybrid's gaps of these glasses can miss those of real films by about 2 eV either way. Silica's is 9.9 eV against a measured 8.9 (Afanas'ev and Stesmans, 2000)."], "against_photoemission": "This very pair wasn't compared. In the check's SiO₂ on Si, the insulator's conduction edge over the channel's valence edge is 0.11 eV below the median of 3 series of measurements (whose values span 0.2 eV), and the barrier for holes is 1.13 eV above the median of 5 series of measurements (whose values span 0.5 eV). This design may miss by another amount.", "percent_of_stacks_with_a_gap": 100.0, "channel_gap_ev": 1.117, "values": {"electron_barrier_ev": 2.419, "hole_barrier_ev": 4.687, "insulator_gap_ev": 8.223, "density_g_cm3": 2.4, "optical_permittivity": 2.329}, "standard_errors_of_sampling": {"electron_barrier_ev": 0.224, "hole_barrier_ev": 0.199, "insulator_gap_ev": 0.123, "density_g_cm3": 0.019, "optical_permittivity": 0.013}, "standard_deviation_between_stacks_ev": 0.61, "with_the_glass_edges_from": {"r2scan": {"electron_barrier_ev": 1.329, "hole_barrier_ev": 2.41}, "hse06": {"electron_barrier_ev": 1.507, "hole_barrier_ev": 3.217}, "dielectric_dependent_pbe0_at_rest": {"electron_barrier_ev": 2.524, "hole_barrier_ev": 4.797}}, "partly_crystallised_but_counted_with_the_rest": {"stacks": "0 of 10", "cells_of_the_glass": "0 of 6"}, "definitions": "The barrier for holes is the channel's valence edge less the insulator's, and that for electrons is the insulator's conduction edge less the channel's. By our own rule, the glass's valence edge passes over one filled level for every 20 anions, which in oxides usually puts it 0.2 to 0.7 eV under the highest, and with nitrogen can put it further. Its conduction edge passes over up to as many empty levels that are spread over fewer than ten atoms.", "run_times": ["r²SCAN and HSE06 on the channel's crystal in our DFT code (8 atoms): 26 s on 16 vCPUs (Intel Xeon).", "melt, quench and vibrations of the glass with PET-MAD, 6 runs (116 atoms): 2,373 to 3,043 s each on 4 vCPUs (AMD EPYC).", "r²SCAN relaxation of the glass in our DFT code, 6 runs (116 atoms): 282 to 1,093 s each on 16 vCPUs (AMD EPYC, Intel Xeon).", "levels of the glass in our DFT code, once with HSE06 and twice with dielectric-dependent PBE0, 6 runs (116 atoms): 269 to 482 s each on 16 vCPUs (AMD EPYC, Intel Xeon).", "melt and quench of the insulator on the channel with PET-MAD, 10 runs (231 atoms): 1,074 to 1,329 s each on 16 vCPUs (AMD EPYC).", "r²SCAN relaxation of the stack in our DFT code, 10 runs (231 atoms): 132 to 543 s each on 16 vCPUs (AMD EPYC, Intel Xeon)."]}